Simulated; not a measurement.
{"formula": "Li2PbNiO4", "space_group": "Imma", "property": "altermagnetism and spin splitting", "method": {"name": "r²SCAN+U (U = 2.4 eV on Ni)", "program": "dft", "known_error": "Its classing of a given order agreed with a second analysis for all 137 antiferromagnets in our tests, so it is as sure as the calculated order and structure."}, "notes": ["In the calculated order, spins are parallel out to 3.07 Å, and opposed in all of the Ni–Ni pairs at 5.32 Å and in 4/5 at 6.14 Å. The real crystal's pattern can be another.", "The values leave out spin–orbit coupling.", "The remaining notes are on the crystal's structure and ground state.", "In our tests on oxides of divalent Mn or Ni, the gap in r²SCAN with a U was mostly too narrow, by up to 1.8 eV.", "r²SCAN+U can choose the wrong magnetic order, or give one to a crystal that really has none."], "structure": {"cell": {"a": 6.148, "b": 6.377, "c": 8.517}, "sites": [["Li", "4a", 0, 0, 0], ["Li", "4c", 0.25, 0.25, 0.25], ["Pb", "4b", 0, 0, 0.5], ["Ni", "4d", 0.25, 0.25, 0.75], ["O", "8h", 0, 0.0202, 0.748], ["O", "8i", 0.2507, 0.25, 0.9989]], "relaxed_in": "r²SCAN+U (U = 2.4 eV on Ni)", "starting_structure": "a calculated one from the Alexandria database"}, "values": {"is_altermagnet": false, "largest_spin_moment_within_a_sphere_μB": 1.7, "best_other_order_less_best_altermagnet_meV_per_magnetic_atom": -8.4}, "ground_state": {"method": "r²SCAN+U", "program": "dft", "energy_above_hull_meV_per_atom": 20, "magnetic_order": "antiferromagnetic"}, "notes_on_the_results": {"notes": ["It isn't an altermagnet, since a translation takes one spin's atoms to the other's, which makes the two spins' bands the same at every k-point. Of the orders that were searched, the best altermagnet lies 8.4 meV per Ni higher. That compares the best order of each sort on the structure and k-points of the search's rougher runs, and so leaves out what each gains by relaxing."]}}